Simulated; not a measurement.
{"formula": "CaCo4(TeO3)4Cl2", "space_group": "C2/c", "property": "orbital make-up of the electronic states", "method": {"name": "r²SCAN+U+rVV10 (U = 2.3 eV on Co), with Löwdin's projections of the states", "program": "our DFT code", "known_error": "In our tests on eleven compounds of Cr to Ni, VASP's U, which acts on other orbitals than our DFT code's, gave the d states 1 to 9 points more of the valence edge, in one made the lowest empty state another band's, and moved the d states' centre up by up to 0.4 eV and the anion's p down by up to 0.6 in the five where those were compared, while another choice of orbitals often changes a share by 10 to 60% of itself."}, "notes": ["Our DFT code projects the states on free atoms' orbitals, made orthogonal by Löwdin's method, and our own script averages over energy, so counts and shares are approximate.", "A shell's centre is the mean energy of the middle 80% of its filled states, over all its element's atoms, and its marks are the means around their 10% and 90% points. Its count includes its share of the bonds, so a formally empty shell has one too.", "What a shell has below the lowest energy that is counted, as in the 2s bands of N, O and F, is left out, so its count can be short.", "Energies are from the valence-band top, and states are counted down to −12 eV, or −17 for Te 5s. A shell may have gaps between its marks, so its centre is a mean and needn't be a level. Weight in a distant band can pull a mark far out, and the centre too.", "The U lowers the filled states of the shell that it acts on and raises the empty ones, so these figures depend on its size.", "The shares of the highest filled and the lowest empty state are means over any states that are degenerate with them. Those within 0.3 eV can differ, since a flatter band nearby can outweigh that state.", "The rest of the states lies in shells that aren't named, such as most elements' outer s, or in no orbital, as between the atoms. Most metals' empty p shells aren't projected on, so their neighbours' counts and shares take in part of that weight.", "The empty d shell of Ca is projected on for the shares, and not for the counts.", "The d shell of Ca is wide enough to take in part of the neighbours' states, so its weight in the filled states can be too high.", "These states are calculated without spin–orbit coupling, which would split Te 5p.", "The remaining notes are on the crystal's structure and ground state.", "In our tests on oxides, the gap in r²SCAN with a U missed measured ones by 0.5 eV on average, and was about as often too wide as too narrow.", "r²SCAN+U+rVV10 can choose the wrong magnetic order, or give one to a crystal that really has none."], "caution": "The crystal's structure or ground state is in some doubt; see the notes after the results.", "values": {"filled_shells": {"Co 3d": {"electrons_per_atom": 7.2, "centre_eV": -2.62, "lower_mark_eV": -5.3, "upper_mark_eV": -0.4}, "Te 5s": {"electrons_per_atom": 1.3, "centre_eV": -8.78, "lower_mark_eV": -10.5, "upper_mark_eV": -2.0}, "Te 5p": {"electrons_per_atom": 1.9, "centre_eV": -4.69, "lower_mark_eV": -6.3, "upper_mark_eV": -1.6}, "Cl 3p": {"electrons_per_atom": 5.7, "centre_eV": -2.01, "lower_mark_eV": -3.8, "upper_mark_eV": -0.9}, "O 2p": {"electrons_per_atom": 5.1, "centre_eV": -3.34, "lower_mark_eV": -6.4, "upper_mark_eV": -1.1}}, "shares_within_0.3_eV_of_the_valence_band_top_percent": {"Co 3d": 57, "O 2p": 32, "Cl 3p": 4, "Te 5p": 3, "Te 5s": 2, "the rest": 2}, "shares_within_0.3_eV_of_the_conduction_band_bottom_percent": {"Co 3d": 51, "Te 5p": 27, "O 2p": 10, "Te 5s": 1, "Ca 3d": 1, "Cl 3p": 1, "the rest": 9}, "shares_of_the_highest_filled_state_percent": {"Co 3d": 46, "O 2p": 37, "Cl 3p": 7, "Te 5p": 5, "Te 5s": 3, "the rest": 2}, "shares_of_the_lowest_empty_state_percent": {"Co 3d": 40, "Te 5p": 33, "O 2p": 12, "Te 5s": 2, "Ca 3d": 1, "Cl 3p": 1, "the rest": 12}}, "structure": {"cell": {"a": 19.449, "b": 5.307, "c": 16.831, "beta": 124.7}, "sites": [["Ca", "4e", 0, 0.2291, 0.25], ["Co", "8f", 0.001, 0.274, 0.6134], ["Co", "8f", 0.0975, 0.2869, 0.4854], ["Te", "8f", 0.1266, 0.1925, 0.14], ["Te", "8f", 0.1529, 0.1981, 0.8789], ["Cl", "8f", 0.2463, 0.1866, 0.6073], ["O", "8f", 0.0378, 0.3491, 0.1369], ["O", "8f", 0.0729, 0.1105, 0.5756], ["O", "8f", 0.0827, 0.0079, 0.397], ["O", "8f", 0.0858, 0.4719, 0.8643], ["O", "8f", 0.0942, 0.1079, 0.7486], ["O", "8f", 0.1011, 0.3597, 0.0277]], "relaxed_in": "r²SCAN+U+rVV10 (U = 2.3 eV on Co)", "starting_structure": "a measured one from the Crystallography Open Database"}, "ground_state": {"method": "r²SCAN+U+rVV10", "program": "our DFT code", "energy_above_hull_meV_per_atom": 2, "magnetic_order": "ferrimagnetic"}, "notes_on_the_results": {"notes": ["The remaining notes are on the crystal's structure and ground state.", "Its opposed Co moments are equal, as in an antiferromagnet, and it counts as ferrimagnetic only because no symmetry relates their sites.", "The electrons with a U may settle in several states, and this is the lowest that a search found in this cell."]}, "run_times": {"this_property": ["Our DFT code, r²SCAN+U+rVV10 single point with density of states, 2 runs (46 atoms, 5×5×5 k-mesh, 11×11×11 k-mesh for the density of states, spin-polarised): 21 to 29 min each on 16 vCPUs (AMD EPYC).", "Of these, the runs added for the analysis of the shells (methods run: r²SCAN+U+rVV10) used 5.5 vCPU-hours.", "Of these, the runs added for the analysis of the band edges (methods run: r²SCAN+U+rVV10) used 7.7 vCPU-hours.", "A calculation may also rest on runs that weren't added for it."]}}